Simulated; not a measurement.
{"formula": "MgMnO2", "space_group": "Fd-3m", "property": "Bader charges", "method": {"name": "r²SCAN+U (U = 1.7 eV on Mn), with Bader's analysis of the density", "program": "our DFT code", "known_error": "In our tests on over 100 crystals, our DFT code's and VASP's mean charges of an element differed by 0.01 e in the median, and by about 0.3 e at most, in perchlorates, where our DFT code's match a calculation with all the electrons."}, "notes": ["A Bader charge is not an oxidation state: in a salt it's usually smaller, and in an alloy it also counts how the atoms share the space.", "Our own script averages the atoms' charges, and gives any maximum of the density on a bond between two like atoms of a non-metal or metalloid to those atoms.", "The remaining notes are on the crystal's structure and ground state.", "In our tests on oxides of divalent Mn or Ni, the gap in r²SCAN with a U was mostly too narrow, by up to 1.8 eV.", "r²SCAN+U can choose the wrong magnetic order, or give one to a crystal that really has none."], "caution": "The crystal's structure or ground state is in some doubt; see the notes after the results.", "values": {"mean_charges_e": {"Mg": 1.75, "Mn": 1.47, "O": -1.61}, "mean_basin_volumes_Å3": {"Mg": 4.6, "Mn": 9.4, "O": 13.3}}, "structure": {"origin_choice": 2, "cell": {"a": 8.661}, "sites": [["Mg", "16c", 0, 0, 0], ["Mn", "16d", 0.5, 0.5, 0.5], ["O", "32e", 0.2448, 0.2448, 0.2448]], "relaxed_in": "r²SCAN+U (U = 1.7 eV on Mn)", "starting_structure": "a calculated one from the Materials Project"}, "ground_state": {"method": "r²SCAN+U", "program": "our DFT code", "energy_above_hull_meV_per_atom": 19, "magnetic_order": "antiferromagnetic"}, "notes_on_the_results": {"notes": ["The remaining notes are on the crystal's structure and ground state.", "In its magnetic order, a distortion shifts atoms by up to 0.02 Å, which is averaged out in the structure that is given."]}, "run_times": {"this_property": ["Our DFT code, r²SCAN+U single point with Bader charges (32 atoms, 108 k-points, spin-polarised): 61 s on 16 vCPUs (Intel Xeon)."]}}